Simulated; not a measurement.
{"material": "amorphous B₀.₈Si₀.₂O₁.₆ on 4H-SiC", "family": "amorphous insulators on GaN and silicon carbide", "design": {"channel": "4H-SiC", "host": "B", "guest": "Si", "share": 0.2, "nitrogen": 0}, "what": "one cell of amorphous B₀.₈Si₀.₂O₁.₆", "formula": "B40O80Si10", "method": "Quenched from the melt with the learned potential PET-MAD, which also gave the vibrations, and relaxed with its cell in r²SCAN (our DFT code). The gap with vibrations is from one snapshot, so its difference from the gap at rest is noisy. A gap is at Γ. It passes over one filled level for every 20 anions, and up to as many empty ones that are spread over fewer than ten atoms. The optical permittivity is from r²SCAN in VASP.", "check_against_measurements": {"summary": "Barriers for holes were compared with 18 photoemission values from three groups, mostly of simple oxides on GaN. A change of insulator within one group's values was 0.63 eV off, against 1.03 eV for predicting no change, but among the metal oxides alone it was hardly better than predicting no change. Barriers for electrons failed the same check (1.6 eV off, no better than no change), and oxynitrides, the interface's own dipole and the other properties are unchecked.", "properties": {"barrier for holes": {"bar": "missed, with an error in a change of 0.63 eV, where 0.5 was allowed and predicting no change gives 1.03", "least_change_taken_as_resolved": "0.65 eV"}}, "failed": {"barrier for electrons": "an error in a change of 1.63 eV, against a bar of 0.50 and 1.60 for predicting no change"}}, "known_limit": "Against 12 measured cases on GaN and SiC, ten of this method's conduction edges were within about 0.8 eV, as often high as low. MgO's was about 3 eV too low, and that of an oxide of Al and Ti 1.5 eV too high. So a change in the barrier for electrons between insulators was no better than predicting none.", "caveats": ["By our own rule, a cell is partly crystallised if its cations' strongest Bragg peak is over half a perfect crystal's. Glassy ones have 0.15 to 0.4 of it, and some lie between.", "The hybrid's gaps of these glasses can miss those of real films by about 2 eV either way. Silica's is 9.9 eV against a measured 8.9 (Afanas'ev and Stesmans, 2000), and MgO's barriers on GaN are 2.3 eV for holes and 0.1 for electrons, against a measured 1.2 and 2.8 (Supardan and colleagues, 2019)."], "quench_ps": 13.8, "partly_crystallised": false, "density_g_cm3": 1.654, "optical_permittivity_zz": 1.921, "gap_ev": {"r2scan": 5.837, "hse06": 6.869, "dielectric_dependent_pbe0": 10.328, "dielectric_dependent_pbe0_with_vibrations": 9.769}, "cations": {"B": {"anions_around": 3.0, "median_bond_angstrom": 1.367}, "Si": {"anions_around": 4.0, "median_bond_angstrom": 1.614}}, "largest_force_left_ev_angstrom": 0.133, "structure_from_learned_potential": {"lattice_angstrom": [[12.592, 0.0, 0.0], [0.0, 12.592, 0.0], [0.0, 0.0, 12.592]], "sites_fractional": [["O", 0.111, 0.7094, 0.7298], ["O", 0.676, 0.4039, 0.0432], ["O", 0.0502, 0.2806, 0.866], ["B", 0.8544, 0.6491, 0.7824], ["B", 0.501, 0.1315, 0.5792], ["B", 0.6718, 0.6337, 0.1352], ["O", 0.6264, 0.5196, 0.6842], ["O", 0.6362, 0.3407, 0.4592], ["Si", 0.5553, 0.6279, 0.6809], ["O", 0.86, 0.4246, 0.0446], ["O", 0.0319, 0.113, 0.3554], ["B", 0.3799, 0.5425, 0.8957], ["O", 0.8437, 0.9351, 0.8438], ["O", 0.8819, 0.8444, 0.2725], ["Si", 0.7755, 0.92, 0.2651], ["O", 0.7513, 0.5602, 0.1185], ["O", 0.7045, 0.2434, 0.9486], ["O", 0.9875, 0.8489, 0.7637], ["B", 0.0145, 0.2149, 0.3249], ["O", 0.1498, 0.3519, 0.6905], ["O", 0.2089, 0.1602, 0.2113], ["O", 0.2645, 0.9706, 0.5584], ["B", 0.3222, 0.3766, 0.9782], ["O", 0.3904, 0.1401, 0.7917], ["O", 0.8362, 0.0534, 0.0203], ["Si", 0.1027, 0.237, 0.7586], ["O", 0.7992, 0.3238, 0.3183], ["B", 0.9494, 0.4809, 0.0232], ["O", 0.9398, 0.6227, 0.719], ["O", 0.7288, 0.9405, 0.3809], ["B", 0.9495, 0.1713, 0.6047], ["O", 0.6657, 0.4056, 0.8571], ["B", 0.3699, 0.5219, 0.6872], ["B", 0.6819, 0.3495, 0.9484], ["Si", 0.729, 0.4034, 0.3987], ["Si", 0.9675, 0.8409, 0.1773], ["O", 0.9435, 0.5862, 0.005], ["B", 0.3092, 0.1973, 0.7576], ["B", 0.8805, 0.3389, 0.3912], ["O", 0.2896, 0.7803, 0.2252], ["B", 0.9866, 0.6828, 0.0261], ["B", 0.0223, 0.0616, 0.4519], ["B", 0.7613, 0.4655, 0.0704], ["O", 0.393, 0.6464, 0.9183], ["B", 0.8714, 0.3426, 0.6546], ["O", 0.1271, 0.2372, 0.0602], ["O", 0.9632, 0.9552, 0.1154], ["O", 0.2478, 0.0502, 0.3596], ["B", 0.0652, 0.4339, 0.6758], ["O", 0.0763, 0.7108, 0.9725], ["O", 0.6927, 0.5126, 0.3438], ["O", 0.552, 0.1909, 0.8605], ["O", 0.0307, 0.1728, 0.6786], ["B", 0.8884, 0.8442, 0.8082], ["O", 0.4943, 0.0038, 0.0424], ["B", 0.4826, 0.0912, 0.0819], ["Si", 0.1091, 0.3281, 0.973], ["B", 0.4519, 0.7113, 0.8512], ["Si", 0.7164, 0.4726, 0.7607], ["B", 0.4966, 0.1613, 0.774], ["B", 0.2641, 0.3691, 0.6716], ["B", 0.4813, 0.8063, 0.4317], ["O", 0.0865, 0.8179, 0.215], ["O", 0.0988, 0.5337, 0.6774], ["O", 0.3609, 0.2869, 0.0258], ["B", 0.1446, 0.7966, 0.9593], ["O", 0.7836, 0.3886, 0.6907], ["O", 0.4312, 0.3583, 0.1826], ["O", 0.7093, 0.8854, 0.9954], ["O", 0.7861, 0.5696, 0.8086], ["O", 0.5726, 0.8378, 0.3809], ["B", 0.6885, 0.8242, 0.0829], ["O", 0.9697, 0.3914, 0.6699], ["O", 0.8682, 0.2419, 0.6139], ["O", 0.5458, 0.8697, 0.7036], ["O", 0.438, 0.5861, 0.6373], ["B", 0.4483, 0.8733, 0.7463], ["B", 0.3115, 0.794, 0.3312], ["O", 0.0443, 0.4286, 0.0155], ["O", 0.4931, 0.2897, 0.3451], ["O", 0.8362, 0.7488, 0.8199], ["O", 0.5147, 0.4737, 0.2998], ["O", 0.4288, 0.0537, 0.5653], ["B", 0.6502, 0.8889, 0.4392], ["O", 0.469, 0.8211, 0.5366], ["O", 0.8428, 0.4117, 0.4668], ["B", 0.5542, 0.2729, 0.434], ["O", 0.3677, 0.9348, 0.7062], ["B", 0.6515, 0.1656, 0.8948], ["O", 0.4756, 0.1826, 0.1316], ["O", 0.9334, 0.7481, 0.0939], ["B", 0.0815, 0.8003, 0.7836], ["O", 0.2041, 0.8351, 0.0395], ["O", 0.6016, 0.6177, 0.2161], ["O", 0.5332, 0.1855, 0.4913], ["Si", 0.2012, 0.8515, 0.1664], ["O", 0.694, 0.8631, 0.1839], ["B", 0.5698, 0.8271, 0.5997], ["O", 0.0839, 0.975, 0.468], ["O", 0.8155, 0.0301, 0.2072], ["B", 0.1259, 0.2116, 0.1654], ["O", 0.3278, 0.2869, 0.695], ["O", 0.1491, 0.8386, 0.8598], ["B", 0.8726, 0.0169, 0.115], ["O", 0.2198, 0.9771, 0.1863], ["O", 0.6664, 0.719, 0.0689], ["O", 0.6886, 0.066, 0.8794], ["O", 0.6086, 0.7154, 0.6085], ["O", 0.3784, 0.4681, 0.9752], ["O", 0.3639, 0.5038, 0.7944], ["O", 0.9519, 0.0992, 0.5258], ["O", 0.5411, 0.161, 0.6764], ["O", 0.4184, 0.811, 0.8327], ["B", 0.4224, 0.277, 0.1137], ["B", 0.2245, 0.0607, 0.254], ["O", 0.4048, 0.7604, 0.3685], ["B", 0.0464, 0.6264, 0.7085], ["B", 0.3593, 0.9824, 0.6103], ["O", 0.2983, 0.4596, 0.6286], ["B", 0.4822, 0.3734, 0.2773], ["O", 0.975, 0.2893, 0.3952], ["O", 0.2356, 0.8437, 0.3941], ["O", 0.6505, 0.8902, 0.5454], ["Si", 0.2108, 0.9585, 0.444], ["O", 0.2078, 0.1704, 0.7834], ["O", 0.0413, 0.2463, 0.2251], ["Si", 0.7677, 0.9828, 0.9361], ["O", 0.2238, 0.3707, 0.9312], ["B", 0.6024, 0.5354, 0.286], ["O", 0.5374, 0.6643, 0.8034]]}, "structure_after_r2scan": {"lattice_angstrom": [[13.607, 0.324, -0.051], [0.324, 12.399, -0.265], [-0.051, -0.265, 11.876]], "sites_fractional": [["O", 0.0681, 0.7163, 0.7084], ["O", 0.6779, 0.4408, 0.0335], ["O", 0.0517, 0.3037, 0.8408], ["B", 0.8469, 0.6384, 0.7885], ["B", 0.513, 0.1414, 0.6051], ["B", 0.6521, 0.653, 0.1501], ["O", 0.6352, 0.4871, 0.6825], ["O", 0.6526, 0.3058, 0.4218], ["Si", 0.5539, 0.5873, 0.6704], ["O", 0.8477, 0.4554, 0.0469], ["O", 0.0411, 0.0682, 0.3343], ["B", 0.37, 0.5436, 0.9015], ["O", 0.8071, 0.9313, 0.8493], ["O", 0.9274, 0.8515, 0.3147], ["Si", 0.8178, 0.9108, 0.2971], ["O", 0.7393, 0.6017, 0.1137], ["O", 0.6649, 0.2563, 0.9876], ["O", 0.9485, 0.8574, 0.7595], ["B", 0.0015, 0.1611, 0.2928], ["O", 0.1511, 0.3519, 0.6631], ["O", 0.183, 0.1893, 0.2146], ["O", 0.2963, 0.012, 0.5606], ["B", 0.2864, 0.3989, 0.9978], ["O", 0.3764, 0.1559, 0.817], ["O", 0.8337, 0.0457, 0.0375], ["Si", 0.1098, 0.2422, 0.7382], ["O", 0.8025, 0.2817, 0.2725], ["B", 0.9349, 0.496, 0.0232], ["O", 0.9305, 0.6013, 0.7306], ["O", 0.762, 0.9223, 0.4143], ["B", 0.9661, 0.155, 0.5912], ["O", 0.7097, 0.3717, 0.8463], ["B", 0.3713, 0.5013, 0.6807], ["B", 0.6848, 0.3559, 0.9549], ["Si", 0.7343, 0.3649, 0.3568], ["Si", 0.995, 0.8375, 0.2035], ["O", 0.9434, 0.5991, 0.9916], ["B", 0.3021, 0.2058, 0.7634], ["B", 0.8753, 0.2971, 0.3529], ["O", 0.3019, 0.8159, 0.1955], ["B", 0.9926, 0.6856, 0.0332], ["B", 0.0438, 0.038, 0.4452], ["B", 0.7547, 0.5021, 0.0647], ["O", 0.3982, 0.6452, 0.9231], ["B", 0.8906, 0.3357, 0.6288], ["O", 0.1124, 0.2399, 0.0391], ["O", 0.9578, 0.9301, 0.1155], ["O", 0.2503, 0.0788, 0.3559], ["B", 0.0636, 0.4308, 0.6442], ["O", 0.0493, 0.7347, 0.959], ["O", 0.6944, 0.4737, 0.3], ["O", 0.5231, 0.1793, 0.9147], ["O", 0.0513, 0.1671, 0.6541], ["B", 0.8603, 0.8429, 0.8101], ["O", 0.5811, 0.095, 0.1568], ["B", 0.4979, 0.1358, 0.1542], ["Si", 0.0941, 0.3432, 0.9653], ["B", 0.455, 0.6976, 0.8481], ["Si", 0.7337, 0.4561, 0.7518], ["B", 0.477, 0.166, 0.8143], ["B", 0.2568, 0.3693, 0.6575], ["B", 0.5105, 0.8411, 0.3934], ["O", 0.1101, 0.8455, 0.2305], ["O", 0.0828, 0.534, 0.6586], ["O", 0.3111, 0.3117, 0.0602], ["B", 0.1144, 0.8153, 0.944], ["O", 0.814, 0.396, 0.6687], ["O", 0.4087, 0.3675, 0.2147], ["O", 0.6984, 0.8979, 0.027], ["O", 0.7791, 0.5642, 0.8093], ["O", 0.5998, 0.8799, 0.3645], ["B", 0.6968, 0.8326, 0.1153], ["O", 0.9835, 0.3796, 0.6184], ["O", 0.8875, 0.2265, 0.6069], ["O", 0.5486, 0.8335, 0.6888], ["O", 0.45, 0.5327, 0.6265], ["B", 0.4618, 0.8567, 0.7364], ["B", 0.3438, 0.8394, 0.2992], ["O", 0.0181, 0.429, 0.0242], ["O", 0.4823, 0.2921, 0.3777], ["O", 0.826, 0.7423, 0.8249], ["O", 0.5218, 0.4663, 0.3187], ["O", 0.4598, 0.0576, 0.5684], ["B", 0.6746, 0.8774, 0.4438], ["O", 0.4931, 0.8084, 0.4971], ["O", 0.8383, 0.3759, 0.4316], ["B", 0.5633, 0.2667, 0.444], ["O", 0.3945, 0.9349, 0.7003], ["B", 0.6228, 0.1687, 0.9384], ["O", 0.4094, 0.1814, 0.1491], ["O", 0.9791, 0.7196, 0.1421], ["B", 0.0399, 0.81, 0.7685], ["O", 0.1802, 0.8475, 0.0228], ["O", 0.5876, 0.605, 0.2176], ["O", 0.5583, 0.2019, 0.5307], ["Si", 0.2018, 0.8768, 0.1539], ["O", 0.763, 0.8367, 0.203], ["B", 0.575, 0.7877, 0.578], ["O", 0.1241, 0.9805, 0.4807], ["O", 0.8389, 0.0237, 0.236], ["B", 0.1034, 0.2014, 0.143], ["O", 0.3185, 0.2881, 0.6915], ["O", 0.1091, 0.8558, 0.8394], ["B", 0.8781, 0.0035, 0.1295], ["O", 0.2115, 0.0063, 0.1694], ["O", 0.6298, 0.7541, 0.1161], ["O", 0.6719, 0.074, 0.9129], ["O", 0.5906, 0.669, 0.5837], ["O", 0.3482, 0.4801, 0.9887], ["O", 0.359, 0.4988, 0.7945], ["O", 0.966, 0.0723, 0.5131], ["O", 0.5277, 0.1684, 0.717], ["O", 0.4295, 0.8018, 0.8279], ["B", 0.3771, 0.2894, 0.1426], ["B", 0.2148, 0.0888, 0.2487], ["O", 0.4421, 0.8364, 0.3072], ["B", 0.0228, 0.6222, 0.6996], ["B", 0.3873, 0.9972, 0.6102], ["O", 0.2904, 0.4599, 0.6199], ["B", 0.4725, 0.3745, 0.3046], ["O", 0.9622, 0.2418, 0.3637], ["O", 0.2821, 0.8712, 0.3881], ["O", 0.6662, 0.8334, 0.5433], ["Si", 0.2399, 0.9835, 0.4452], ["O", 0.2075, 0.18, 0.7816], ["O", 0.0121, 0.1791, 0.1804], ["Si", 0.7524, 0.9871, 0.9584], ["O", 0.1969, 0.4005, 0.9425], ["B", 0.6006, 0.5152, 0.2777], ["O", 0.5297, 0.6366, 0.7966]]}, "run_times": ["r²SCAN and HSE06 on the channel's crystal in our DFT code (8 atoms): 8 s on 16 vCPUs (Intel Xeon).", "melt, quench and vibrations of the glass with PET-MAD, 6 runs (130 atoms): 3,027 to 3,882 s each on 4 vCPUs (AMD EPYC).", "r²SCAN relaxation of the glass in our DFT code, 6 runs (130 atoms): 197 to 810 s each on 16 vCPUs (AMD EPYC, Intel Xeon).", "levels of the glass in our DFT code, once with HSE06 and twice with dielectric-dependent PBE0, 6 runs (130 atoms): 247 to 446 s each on 16 vCPUs (AMD EPYC).", "melt and quench of the insulator on the channel with PET-MAD, 10 runs (297 atoms): 1,254 to 2,133 s each on 16 vCPUs (AMD EPYC, Intel Xeon).", "r²SCAN relaxation of the stack in our DFT code, 10 runs (393 atoms): 290 to 465 s each on 16 vCPUs (Intel Xeon)."]}